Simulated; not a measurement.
{"formula": "Ba3YIr2O9", "space_group": "P6_3/mmc", "property": "vacancy", "of": {"defect": "Ba vacancy", "site": ["Ba", "2b", 0, 0, 0.25], "charge": 0}, "method": {"name": "r²SCAN supercell, relaxed in a fixed cell", "program": "dft", "known_error": "In 25 pure metals the vacancy's energy was 0.3 eV from the measured one on average and up to 1.1 eV off; no alloy or metallic compound was checked, and of magnetic compounds only two oxides, whose O vacancies were 0.3 and 0.9 eV too high."}, "notes": ["It is in a ferromagnetic supercell of 90 atoms that repeats every 10.2 Å.", "In the compound the chemical potential of Ba is at most its element's, and wherever it is lower, the vacancy costs less by as much.", "An element's sites are numbered in the order in which the structure lists them.", "The values leave out spin–orbit coupling.", "The remaining notes are on the crystal's structure and ground state.", "Without a U, r²SCAN can turn an insulating oxide or halide with moments into a metal.", "r²SCAN can give a metal moments that are too large, or that the real one lacks, and can choose the wrong order."], "caution": "The crystal's structure or ground state is in some doubt; see the notes after the results.", "values": {"formation_energy_with_its_atom_put_in_its_element_eV": 6.75, "the_same_with_no_atom_moved_eV": 7.61, "element_as": "bcc Ba (space group Im-3m)", "change_of_net_moment_muB": 3.5}, "structure": {"cell": {"a": 5.885, "c": 14.542}, "sites": [["Ba", "2b", 0, 0, 0.25], ["Ba", "4f", "1/3", "2/3", 0.0926], ["Y", "2a", 0, 0, 0], ["Ir", "4f", "1/3", "2/3", 0.6648], ["O", "6h", 0.5086, 0.0172, 0.25], ["O", "12k", 0.1766, 0.3532, 0.5873]], "relaxed_in": "r²SCAN", "starting_structure": "a calculated one from the Materials Project"}, "ground_state": {"method": "r²SCAN", "program": "dft", "energy_above_hull_meV_per_atom": 0, "magnetic_order": "ferromagnetic", "kind_of_order_is_decided_in_this_method": false}, "notes_on_the_results": {"notes": ["Of the sites that DFT relaxed, the cheapest is Ba1.", "Relaxing moves the nearest atoms: 12 O by 0.12 Å outwards.", "A learned potential (PET-OMat) gave DFT its first guesses, and found no other low minimum by pushing the atoms around this vacancy. Also relaxed: Ba2, 0.26 eV higher (its largest move is O's 0.15 Å). That comparison is only on the relaxation's coarser k-points.", "The remaining notes are on the crystal's structure and ground state.", "The magnetic order is undecided, since the lowest states are too close to rank with confidence.", "Spin–orbit coupling takes the ground state's density of states at the Fermi level from 0.29 to 0.36 per eV per atom."]}, "run_times": {"this_property": ["The learned potential PET-OMat, relaxations of a supercell with a vacancy (89 atoms, 2 defect positions): 65 s on 16 vCPUs (Intel Xeon).", "r²SCAN relaxation in a fixed cell, 4 runs (18 k-points, spin-polarised, 5 steps): from 94 s (89 atoms) to 4.0 min (90 atoms) on 16 vCPUs (AMD EPYC), summing to 11 min.", "r²SCAN single point, 4 runs (spin-polarised): from 41 s (30 atoms, 432 k-points) to 4.4 min (89 atoms, 144 k-points) on 16 vCPUs (AMD EPYC), summing to 7.8 min.", "r²SCAN single point, 2 runs (30 atoms, 54 k-points, spin-polarised): 45 to 50 s each on 4 vCPUs (AMD EPYC).", "Together these used 5.4 vCPU-hours.", "Its runs, timed or not, include those on the perfect crystal, but not any shared ones behind its element's energy."]}}